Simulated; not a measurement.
{"formula": "Zr(SeO4)2", "space_group": "Pnma", "property": "spin–orbit splittings at the band edges", "method": {"name": "r²SCAN with spin–orbit coupling", "program": "dft", "known_error": "In our tests on 11 semiconductors with no atom heavier than tellurium, r²SCAN's split-off energies were typically 5% under the measured ones (in Carrier and Wei, arXiv:cond-mat/0403409), while its gaps are usually too narrow, and its spin splittings have had only one test against measurement (Sakano et al., arXiv:1205.3005)."}, "notes": ["The bands, and so the gap, were made self-consistent with spin–orbit coupling, with no atom moved.", "The crystal has an inversion, which with time reversal keeps every level twofold, so no band's spins are split.", "The remaining notes are on the crystal's structure and ground state.", "The gap in r²SCAN is typically 20 to 30% too narrow, by our tests."], "values": {"r²SCAN_gap_without_the_coupling_eV": 3.61, "r²SCAN_gap_with_the_coupling_eV": 3.61, "valence_top_at": "Γ", "conduction_bottom_at": "Γ", "valence_spin_splitting_meV": 0, "valence_spin_splitting_coefficient_α_eV_Å": 0, "conduction_spin_splitting_meV": 0, "conduction_spin_splitting_coefficient_α_eV_Å": 0}, "structure": {"cell": {"a": 8.917, "b": 5.684, "c": 11.428}, "sites": [["Zr", "4c", 0.2437, 0.25, 0.105], ["Se", "4c", 0.0005, 0.25, 0.8457], ["Se", "4c", 0.1494, 0.25, 0.4064], ["O", "4c", 0.0611, 0.25, 0.9816], ["O", "4c", 0.1238, 0.25, 0.745], ["O", "4c", 0.2752, 0.25, 0.3021], ["O", "4c", 0.4783, 0.25, 0.1464], ["O", "8d", 0.113, 0.5213, 0.168], ["O", "8d", 0.1708, 0.0129, 0.4858]], "relaxed_in": "r²SCAN", "starting_structure": "a calculated one from the Open Quantum Materials Database"}, "ground_state": {"method": "r²SCAN", "program": "dft", "energy_above_hull_meV_per_atom": 31, "magnetic_order": "none"}, "notes_on_the_results": {"notes": ["Without the coupling, neither edge is a threefold level that lies clear of the other bands, so no split-off energy is given."]}, "run_times": {"this_property": ["r²SCAN+SOC single point with band energies (44 atoms, 16 k-points, with a search for the band edges over many further k-points): 60 s on 16 vCPUs (Intel Xeon)."]}}